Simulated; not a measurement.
{"formula": "Hg2Ta2O7", "space_group": "Fd-3m", "property": "elastic stiffness", "method": {"name": "r²SCAN, from the stresses under strains of about 1% with the atoms relaxed, at 0 K", "program": "dft", "known_error": "In our tests of r²SCAN on semiconductors and insulators without moments, the bulk modulus was typically 6% from the measured one (167 crystals), and the shear modulus 4%, mostly too high (57)."}, "notes": ["The constants are the independent ones, in Voigt's notation.", "The first three moduli are a polycrystal's, as Hill's means of Reuss's and Voigt's bounds, and they give the sound speeds and the Debye temperature. The hydrostatic bulk modulus is a single crystal's, in the limit of zero pressure. The minimum conductivity is Cahill's estimate of what vibrations alone would carry in the same solid fully disordered, at high temperature, and isn't the crystal's.", "An elastically stable crystal can still have unstable vibrations.", "The values leave out spin–orbit coupling."], "structure": {"origin_choice": 2, "cell": {"a": 10.482}, "sites": [["Hg", "16c", 0, 0, 0], ["Ta", "16d", 0.5, 0.5, 0.5], ["O", "8a", 0.125, 0.125, 0.125], ["O", "48f", 0.4353, 0.125, 0.125]], "relaxed_in": "r²SCAN", "starting_structure": "a calculated one from the Open Quantum Materials Database"}, "values": {"bulk_modulus_GPa": 177, "shear_modulus_GPa": 82.3, "young_modulus_GPa": 214, "poisson_ratio": 0.3, "elastically_stable": true, "elastic_constants_GPa": {"C11": 276, "C12": 128, "C44": 88.4}, "density_g_per_cm3": 10.1, "hydrostatic_bulk_modulus_GPa": 177, "bulk_modulus_bounds_GPa": [177, 177], "shear_modulus_bounds_GPa": [82.0, 82.6], "universal_anisotropy_index": 0.04, "bulk_over_shear_modulus": 2.15, "young_moduli_along_x_y_z_GPa": [195, 195, 195], "linear_compressibilities_along_x_y_z_per_TPa": [1.88, 1.88, 1.88], "longitudinal_sound_speed_km_per_s": 5.33, "transverse_sound_speed_km_per_s": 2.86, "mean_sound_speed_km_per_s": 3.19, "debye_temperature_K": 403, "minimum_lattice_thermal_conductivity_W_per_m_K": 1.1}, "ground_state": {"method": "r²SCAN", "program": "dft", "energy_above_hull_meV_per_atom": 0, "magnetic_order": "none"}, "notes_on_the_results": {"notes": ["The remaining notes are on the crystal's structure and ground state.", "At its size, the gap in r²SCAN is typically 20 to 40% too narrow, by our tests, and can be under half the real one."]}, "run_times": {"this_property": ["r²SCAN relaxation in a fixed cell for the elastic constants, 2 runs (22 atoms, 4×4×4 k-mesh, 4 steps): 10 to 18 s each on 16 vCPUs (Intel Xeon).", "r²SCAN relaxation in a fixed cell for the elastic constants (22 atoms, 4×4×4 k-mesh, 2 steps): 15 s on 4 vCPUs (Intel Xeon).", "Together these used 8.5 vCPU-minutes."]}}